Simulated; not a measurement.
{"material": "amorphous Si₈₃Al₁₇ oxynitride with 5% N", "nominal_atomic_percent": {"Al": 5.93, "N": 3.26, "O": 61.88, "Si": 28.94}, "how_its_cells_were_made": "The learned potential PET-MAD-S 1.6 cooled 6 melts of about 100 atoms (starting temperature 4000 to 4500 K) at 88 to 99 K/ps, with its pressure corrected to DFT's, to 45% of their starting temperature, and then to 300 K in a few ps. VASP, in r²SCAN+rVV10 without spin, then relaxed each glass's atoms and volume at 0 K. Springs kept the hot anions from pairing. So fast a quench leaves more disorder than a real glass has, and the composition may really crystallise or unmix.", "cell": "Number 5 of 6. One cell's values scatter about the glass's.", "atoms_in_the_cell": {"Al": 7, "N": 3, "O": 62, "Si": 28}, "structure": {"method": "A learned potential's quench, last relaxed in r²SCAN+rVV10 by our DFT code.", "cubic_cell_side_angstrom": 11.382, "positions_angstrom": {"Al": [[2.32, 5.78, 0.56], [2.22, 1.7, 10.39], [5.15, 10.04, 0.23], [3.54, 7.64, 10.69], [4.72, 2.2, 6.33], [1.95, 8.23, 2.05], [1.06, 6.06, 9.11]], "N": [[6.07, 4.86, 8.62], [8.46, 4.22, 10.05], [0.35, 7.63, 5.54]], "O": [[9.52, 8.18, 3.96], [6.32, 5.9, 1.71], [9.39, 4.94, 7.61], [2.7, 6.47, 4.71], [1.65, 2.66, 0.54], [4.1, 2.13, 4.79], [8.42, 9.37, 8.57], [2.01, 3.13, 3.59], [0.53, 0.62, 6.29], [3.66, 9.44, 10.6], [6.9, 7.34, 8.09], [2.61, 9.27, 3.25], [9.09, 7.74, 6.57], [4.74, 8.22, 5.16], [6.98, 1.54, 5.03], [6.4, 2.33, 9.83], [6.47, 10.26, 5.52], [4.69, 7.07, 9.56], [10.42, 3.1, 0.05], [4.62, 5.95, 6.47], [11.13, 3.36, 2.42], [0.8, 5.1, 0.85], [2.74, 0.51, 3.35], [2.07, 5.06, 8.11], [1.1, 9.71, 7.22], [6.78, 3.81, 3.5], [3.7, 10.68, 1.24], [9.19, 6.9, 9.17], [5.01, 10.28, 3.43], [3.83, 2.09, 10.92], [5.47, 0.84, 7.01], [1.89, 2.47, 8.93], [11.07, 5.14, 9.67], [11.08, 2.57, 4.76], [3.56, 4.58, 0.62], [6.98, 6.63, 10.68], [3.95, 3.44, 7.41], [1.85, 0.06, 10.62], [8.16, 6.01, 3.51], [8.04, 1.96, 0.31], [3.13, 7.28, 1.09], [7.79, 2.89, 7.8], [2.16, 6.59, 10.36], [5.91, 3.65, 6.05], [8.41, 4.28, 1.45], [5.72, 8.47, 0.68], [10.3, 9.91, 5.8], [2.81, 7.82, 6.9], [8.54, 3.65, 5.46], [8.24, 0.37, 9.65], [0.93, 7.12, 2.85], [8.08, 0.17, 7.04], [0.54, 7.43, 8.24], [4.0, 2.45, 2.15], [6.16, 11.35, 11.21], [6.9, 8.4, 3.75], [8.12, 7.75, 1.57], [10.37, 11.07, 8.19], [1.55, 3.02, 6.47], [0.45, 5.09, 4.41], [1.41, 9.31, 0.77], [10.34, 2.55, 7.21]], "Si": [[0.29, 3.6, 0.93], [6.75, 0.33, 6.17], [11.25, 10.67, 6.89], [2.46, 10.26, 0.07], [3.49, 10.53, 2.93], [0.19, 2.17, 6.23], [7.15, 3.58, 9.13], [6.15, 6.52, 9.28], [7.11, 3.15, 4.93], [1.08, 6.59, 4.36], [3.72, 7.14, 5.77], [9.57, 5.32, 9.2], [9.06, 3.5, 7.0], [3.2, 2.06, 3.5], [7.41, 4.97, 2.51], [3.42, 3.02, 0.76], [8.76, 10.93, 8.38], [7.16, 1.1, 10.62], [0.48, 3.6, 3.81], [5.77, 9.27, 4.48], [6.76, 7.22, 0.8], [8.82, 3.39, 0.15], [5.16, 4.66, 7.2], [1.21, 8.11, 6.99], [8.45, 7.84, 8.06], [2.27, 3.54, 7.82], [8.21, 7.62, 3.21], [10.14, 8.33, 5.45]]}}, "density": {"method": "The volume that VASP's r²SCAN+rVV10 gave after the learned potential's quench.", "known_error": "It was 4% from the measured density (root mean square) in 45 oxide glasses and dense films.", "g_per_cm3": 2.26}, "thermal_conductivity": {"method": "Calculated by the harmonic theory of Allen and Feldman, in r²SCAN+rVV10 without spin, by our plane-wave PAW DFT code. That relaxed the cell's atoms again at its volume, to 0.003 eV/Å, and found its force constants by perturbation theory, at 500 eV and Γ. They were interpolated to 4×4×4 wavevectors, with the long-ranged forces of the Born charges. A mode's diffusivity sums its couplings to the others by the heat flux, and we gave that sum's delta function a Gaussian's standard deviation of 1.5 meV, which is four spacings of the lower half of the modes. The modes have Bose–Einstein statistics, and the structure is frozen at every temperature. Anharmonicity, the long free paths of sound waves, any electrons' heat and a film's interfaces are left out.", "known_error": "It usually reads low, and it failed its check on films. For about 55 bulk oxide glasses at room temperature, it gave a median 0.8 of the measured value, and 0.65 to 1.1 for eight in ten. About a quarter of those were measured as diffusivities, which we multiplied by our own heat capacities. For 19 oxide and nitride films the median was 0.8 too, but that range was 0.5 to 1.6, and it predicted the changes between one laboratory's films no better than assuming none. In–Zn and In–Ga–Zn oxides read 0.45 to 0.75, and no oxide of Hf or Zr could be checked. Other temperatures are nearly unchecked, and the cold values can be much lower still, as Si₃N₄'s was at 100 K.", "at_300_k_w_per_m_k": 0.929, "along_x_y_and_z_at_300_k_w_per_m_k": [0.764, 1.18, 0.844], "by_temperature_w_per_m_k": {"100 K": 0.454, "150 K": 0.638, "200 K": 0.767, "250 K": 0.86, "300 K": 0.929, "400 K": 1.02, "500 K": 1.08, "600 K": 1.12}}, "dielectric_response": {"method": "Perturbation theory in r²SCAN+rVV10 by our DFT code, on a shifted 2×2×2 mesh, with the ions' part from the harmonic modes at Γ. One soft mode can dominate that part in a cell.", "known_error": "These weren't themselves checked against measurements. In 356 oxide cells both constants were a median 2% above those of a method in VASP, whose static constant erred by about 25% against measured oxides. That one was 1.6 to 1.8 times too high for five of nine films with much La or Zr, and only 0.4 to 0.6 of the four highest measured constants, those of Nb₂O₅, SrTa₂O₆, LaLuO₃ and a bismuth borate.", "electronic_dielectric_constant": 2.22, "static_dielectric_constant": 4.11, "mean_born_charges_e": {"Al": 2.57, "N": -1.97, "O": -1.62, "Si": 3.16}}, "run_times": ["r²SCAN+rVV10 relaxation, perturbation theory with a field and Allen–Feldman sums in our DFT code (100 atoms): 468 s on 16 vCPUs (AMD EPYC)."]}